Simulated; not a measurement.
{"formula": "NaBaYCl6", "space_group": "P-31c", "property": "orbital make-up of the electronic states", "method": {"name": "r²SCAN+rVV10, with Löwdin's projections of the states", "program": "our DFT code", "known_error": "In our tests on 61 crystals, our DFT code and VASP agreed within 0.05 eV on a centre and 1 point on a share nine times in ten, but another choice of orbitals often changes a share by 10 to 60% of itself, and typically moves a centre by 0.1 eV, or by 0.3 for an early metal's d and 0.7 for a metal's p."}, "notes": ["Our DFT code projects the states on free atoms' orbitals, made orthogonal by Löwdin's method, and our own script averages over energy, so counts and shares are approximate.", "A shell's centre is the mean energy of the middle 80% of its filled states, over all its element's atoms, and its marks are the means around their 10% and 90% points. Its count includes its share of the bonds, so a formally empty shell has one too.", "Energies are from the valence-band top, and states are counted down to −17 eV. A shell may have gaps between its marks, so its centre is a mean and needn't be a level. Weight in a distant band can pull a mark far out, and the centre too.", "The shares of the highest filled and the lowest empty state are means over any states that are degenerate with them. Those within 0.3 eV can differ, since a flatter band nearby can outweigh that state.", "The rest of the states lies in shells that aren't named, such as most elements' outer s, or in no orbital, as between the atoms. Most metals' empty p shells aren't projected on, so their neighbours' counts and shares take in part of that weight.", "The empty d shell of Ba is projected on for the shares, and not for the counts.", "The d shells of Ba and Y are wide enough to take in part of the neighbours' states, so their weight in the filled states can be too high.", "These states are calculated without spin–orbit coupling, which would split Ba 5p.", "The remaining notes are on the crystal's structure and ground state.", "The gap of a halide in r²SCAN+rVV10 is typically 25 to 35% too narrow, by our tests."], "values": {"filled_shells": {"Ba 5p": {"electrons_per_atom": 6.0, "centre_eV": -10.31, "lower_mark_eV": -10.8, "upper_mark_eV": -10.3}, "Y 4d": {"electrons_per_atom": 1.6, "centre_eV": null, "lower_mark_eV": null, "upper_mark_eV": -0.9}, "Cl 3p": {"electrons_per_atom": 5.6, "centre_eV": -0.91, "lower_mark_eV": -1.8, "upper_mark_eV": -0.2}}, "shares_within_0.3_eV_of_the_valence_band_top_percent": {"Cl 3p": 98, "Ba 5d": 1, "the rest": 1}, "shares_within_0.3_eV_of_the_conduction_band_bottom_percent": {"Y 4d": 78, "Cl 3p": 8, "Ba 5d": 7, "the rest": 7}, "shares_of_the_highest_filled_state_percent": {"Cl 3p": 99, "the rest": 1}, "shares_of_the_lowest_empty_state_percent": {"Y 4d": 70, "Ba 5d": 16, "Cl 3p": 5, "the rest": 9}}, "structure": {"cell": {"a": 6.975, "c": 13}, "sites": [["Na", "2c", "1/3", "2/3", 0.25], ["Ba", "2b", 0, 0, 0], ["Y", "2d", "2/3", "1/3", 0.25], ["Cl", "12i", 0.0125, 0.3687, 0.6336]], "relaxed_in": "r²SCAN+rVV10", "starting_structure": "a calculated one from the Alexandria database"}, "ground_state": {"method": "r²SCAN+rVV10", "program": "our DFT code", "energy_above_hull_meV_per_atom": 49, "magnetic_order": "none"}, "notes_on_the_results": {"notes": ["Part of Y 4d lies far down, among the s bands, which pull its lower mark down to −13.1 eV, and can pull its centre too, which comes out at −3.01 eV, so neither is given as a value.", "The highest energy at which Ba 5p holds most of the states is −10.25 eV, and the next band begins 8.05 eV above that."]}, "run_times": {"this_property": ["Our DFT code, r²SCAN+rVV10 single point with density of states, 2 runs (18 atoms, 48 k-points, 405-point k-mesh for the density of states): 19 to 32 s each on 16 vCPUs.", "Of these, the runs added for the analysis of the shells (methods run: r²SCAN+rVV10) used 8.5 vCPU-minutes.", "Of these, the runs added for the analysis of the band edges (methods run: r²SCAN+rVV10) used 5.1 vCPU-minutes.", "A calculation may also rest on runs that weren't added for it."]}}